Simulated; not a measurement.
{"formula": "NbFeSb", "space_group": "F-43m", "property": "relaxed structure and ground state", "method": {"name": "B3LYP", "program": "dft", "in_general": "The crystal is relaxed with density functional theory in a plane-wave PAW code, using B3LYP, a hybrid functional that was fitted to molecules, with a fifth of exact exchange, with spin. DFT starts from a learned potential's guess (PET-MAD or PET-OMat) where that lies near the starting structure, and from the starting structure too where the guess goes far. A few collinear magnetic orders are tried wherever a moment survives, and the relaxation keeps the starting symmetry unless such an order lowers it. All this is at 0 K, for perfectly ordered crystals, without zero-point energy, spin–orbit coupling, a Hubbard U or long-range dispersion forces. Here r²SCAN relaxes each crystal first and searches its magnetic orders. B3LYP then relaxes it again on a coarser k-mesh, and its energy is corrected to the usual mesh by the change that r²SCAN shows between the two. In HSE06, where we tested it, that leaves an error of about 2 meV per atom in an insulator, and up to 20 in a metal. Where both functionals give a crystal no moments and a gap of over 0.15 eV, and r²SCAN shows that the coarser mesh displaces its structure, that is corrected in the same way."}, "values": {"volume_Å3_per_atom": 17.65, "density_g_per_cm3": 8.48, "band_gap_eV": 1.65, "least_direct_gap_eV": 2.48, "magnetic_order": "none"}, "structure": {"cell": {"a": 5.961}, "sites": [["Nb", "4a", 0, 0, 0], ["Fe", "4c", 0.25, 0.25, 0.25], ["Sb", "4b", 0.5, 0.5, 0.5]], "relaxed_in": "B3LYP", "starting_structure": "a calculated one from the Materials Project", "before_relaxation": {"space_group": "F-43m", "cell": {"a": 5.941}, "sites": [["Nb", "4a", 0, 0, 0], ["Fe", "4c", 0.25, 0.25, 0.25], ["Sb", "4b", 0.5, 0.5, 0.5]]}}, "notes_on_the_results": {"notes": ["Relaxed NbFeSb: space group F-43m, 3 atoms in the primitive cell, 17.65 Å³ per atom, 8.48 g/cm³", "Neighbours: Nb has 4 Fe at 2.58 Å and 6 Sb at 2.98 Å. Fe has 4 Sb at 2.58 Å and 4 Nb at 2.58 Å. Sb has 4 Fe at 2.58 Å and 6 Nb at 2.98 Å.", "Elemental Sb couldn't be calculated in B3LYP, so there is no formation energy.", "Magnetism: no moments. No lower state with moments came from a search in r²SCAN, or from a start with high spins in B3LYP.", "r²SCAN had relaxed the crystal to 17.33 Å³ per atom.", "Band gap (B3LYP): 1.65 eV, indirect, from L to X. The least direct gap is 2.48 eV, at X. On this structure r²SCAN's gap is 0.74 eV, and its least direct gap is 1.36 eV."]}, "run_times": {"this_calculation": ["r²SCAN single point, 5 runs (3 atoms): from 5 s (1,024 k-points) to 7 s (6×6×6 k-mesh, spin-polarised) on 4 vCPUs (AMD EPYC), summing to 28 s.", "r²SCAN relaxation (3 atoms, 7×7×7 k-mesh, 4 steps): 7 s on 4 vCPUs (AMD EPYC).", "B3LYP single point, 3 runs (3 atoms): from 9 s (7×7×7 k-mesh) to 17 s (6×6×6 k-mesh) on 16 vCPUs (AMD EPYC), summing to 42 s.", "B3LYP single point (3 atoms, 6×6×6 k-mesh, spin-polarised): 30 s on 16 vCPUs (AMD EPYC).", "B3LYP relaxation (3 atoms, 6×6×6 k-mesh, 4 steps): 14 s on 16 vCPUs (AMD EPYC).", "r²SCAN single point with band energies, 2 runs (3 atoms, 432 k-points): 4 s (bands at 20 k-points) and 6 s (bands at 96 k-points) on 4 vCPUs (AMD EPYC).", "B3LYP single point with band energies (3 atoms, 7×7×7 k-mesh, bands at 4 k-points): 14 s on 16 vCPUs (AMD EPYC).", "Together these used 30 vCPU-minutes."]}}